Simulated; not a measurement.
{"material": "amorphous SiO₂/largely crystalline HfO₂ with an oxide layer of 75% La and 25% Mg", "family": "dipole layers between amorphous silica and largely crystalline hafnia", "design": {"dopant": "La", "codopant": "Mg", "share": 25}, "added_cations_1e14_per_cm2": {"La": 5.44, "Mg": 1.81}, "method": "Learned potentials made this structure. NEP89 quenched the two films, and PET-MAD relaxed them, and then, with every mass set to 25 u, melted the middle of the stack at 5000 K, held it at 3200 K for 4.5 ps, cooled it to 1400 K in 9 ps and then to 100 K, and relaxed it. r²SCAN at 500 eV (PAW, Γ point, dipole correction) then relaxed it for up to 12 steps, towards 0.12 eV/Å. Atoms tagged 0 stayed where the potentials put them, and those tagged 2 moved as one body. The undoped stacks' and crystalline oxides' values were calculated beforehand in the DFT code, with the same PAW files. A threshold shift is the vacuum step of a blank, which is the same stack with a layer of HfO₂, less this stack's.", "check_against_measurements": "This method missed its check: for six elements, differences between mean shifts were 0.32 V off, where 0.25 was allowed and predicting no change gives 0.44. That supports a large change's direction, and not its size. The other quantities are unchecked.", "limits": "There is no silicon channel, gate metal or fixed charge, and the layer was put at the interface by hand. The potentials have no explicit long-range electrostatics. PET-MAD's energies favour large dipoles more than r²SCAN's do, so it probably exaggerates differences between layers. The slab's free faces can set its gap. The melt's height is fixed by an assumed volume for each oxide, which the added thickness mostly repeats.", "note": "This is one small glass. Its step scatters from glass to glass by 0.6 to 1.2 V, depending on the layer, so only the mean of many is a prediction. A state's shares are as the DFT code divides it among the atoms, and another division would give other shares.", "zero_of_the_shifts": "The blank only adds HfO₂ to HfO₂, which should shift nothing, yet its vacuum step lies 0.26 ± 0.05 V from that of the stack with no layer, for an unknown cause. So the zero of these shifts is unsure by about that much, and those from the blank were mostly more negative than the measured ones.", "threshold_shift_of_all_cells_V": {"mean": -0.544, "standard_error": 0.069, "cells": 126, "mean_from_the_stack_with_no_layer": -0.279}, "r2SCAN": {"vacuum_step_hafnia_less_silica_eV": -0.388, "slab_gap_eV": 4.248, "highest_filled_state_shares": {"O": 0.93, "Si": 0.01, "Hf": 0.01, "La": 0.04, "Mg": 0.01}, "lowest_empty_state_shares": {"O": 0.67, "Si": 0.25, "Hf": 0.03, "La": 0.06, "Mg": 0.0}, "threshold_shift_V": -0.639, "largest_force_left_eV_per_angstrom": 0.119, "dopants": {"La": {"effective_coordination_number": 5.33, "oxygen_bond_angstrom": 2.417, "share_of_its_oxygens_on_Si": 0.35, "share_of_its_oxygens_on_Hf": 0.69}, "Mg": {"effective_coordination_number": 4.6, "oxygen_bond_angstrom": 2.069, "share_of_its_oxygens_on_Si": 0.0, "share_of_its_oxygens_on_Hf": 0.91}}, "Si_O_Si_bridges": 43, "oxygens_on_one_Si": 9, "O_O_bonds": 0}, "structure_from_the_learned_potentials": {"cell_angstrom": [10.5, 10.5, 29.0], "elements": "O Si O Si O O O O O O Si O Si O O O O Si O Si O O O Si O O Si O O O O Si Si Si O O Si O Si O O O O O O O Si Si Si O Si O Si Si O Si O O O O Si O Si Si O O O O O O Si O O Hf O O O O O O O Hf O O Hf O O Hf Hf Hf Hf O O O O O Hf O O O O O Hf O Hf Hf Hf O Hf O Hf Hf O O O Hf O Hf Hf O O O O Hf O O O O O O Hf O O Hf O O Hf O O Hf Hf O O O O O O La Mg Mg O O O La O La O O La La O O La", "tags": "1000110001011011010110111001100111110001110011100010011110000100000001001121121222111222111222112121122121211221121121122122122221122211211222111111111111111111111", "positions_angstrom": [[1.34, 3.495, 10.11], [8.499, 0.38, 6.492], [6.005, 5.307, 8.085], [9.253, 5.872, 7.027], [7.955, 4.91, 15.282], [6.946, 3.762, 9.97], [2.183, 1.842, 8.273], [8.112, 10.235, 7.936], [0.698, 2.908, 6.353], [6.112, 9.296, 9.714], [9.8, 2.844, 7.2], [10.028, 5.312, 10.105], [1.007, 1.948, 9.393], [5.594, 0.103, 7.466], [0.182, 4.263, 12.503], [7.026, 2.18, 12.046], [1.512, 9.627, 7.942], [5.505, 9.009, 11.239], [10.091, 1.973, 8.536], [9.316, 6.734, 9.872], [4.234, 3.935, 9.599], [7.318, 10.379, 5.48], [7.058, 1.213, 9.58], [3.026, 4.16, 10.621], [9.311, 10.214, 11.437], [7.854, 5.862, 6.195], [1.434, 7.113, 6.178], [4.684, 7.58, 11.14], [2.604, 8.29, 9.93], [1.994, 0.681, 5.913], [9.397, 4.352, 7.566], [10.013, 8.763, 11.799], [0.101, 0.531, 12.076], [10.357, 4.033, 10.982], [7.939, 6.758, 10.722], [4.721, 10.207, 11.941], [5.011, 2.874, 6.278], [5.503, 6.865, 5.977], [4.252, 7.87, 5.985], [9.158, 7.819, 12.8], [1.573, 0.269, 15.403], [0.951, 1.086, 10.76], [9.069, 6.907, 8.291], [4.816, 9.271, 5.269], [10.28, 7.914, 10.449], [2.707, 5.73, 10.634], [6.773, 5.834, 14.715], [2.5, 8.381, 8.334], [2.096, 2.129, 6.669], [8.59, 2.023, 6.47], [3.089, 7.268, 11.126], [5.71, 4.23, 5.696], [5.738, 3.947, 8.961], [7.698, 7.296, 12.242], [6.758, 8.583, 12.206], [7.574, 2.375, 10.572], [9.194, 2.859, 10.839], [1.685, 7.072, 7.798], [0.053, 6.23, 6.06], [9.991, 10.393, 6.186], [1.025, 9.971, 6.412], [2.907, 6.502, 15.358], [6.66, 10.376, 8.648], [6.28, 5.552, 6.484], [3.852, 8.416, 7.452], [5.303, 1.534, 5.396], [3.381, 3.003, 6.243], [5.571, 2.79, 7.822], [1.128, 8.597, 5.583], [10.289, 1.38, 13.388], [5.718, 0.02, 5.843], [2.946, 6.941, 5.492], [9.958, 5.919, 17.716], [3.044, 1.394, 16.189], [6.482, 9.233, 21.911], [6.344, 0.237, 17.886], [9.727, 8.414, 18.898], [6.479, 3.986, 21.912], [8.204, 5.762, 19.876], [8.232, 3.66, 23.723], [8.232, 8.912, 23.724], [4.73, 5.101, 22.206], [9.216, 2.429, 15.926], [1.247, 10.432, 20.092], [10.094, 6.655, 19.583], [9.98, 9.234, 21.908], [1.238, 1.218, 23.671], [8.23, 10.349, 22.198], [1.308, 6.253, 16.74], [2.963, 6.42, 19.626], [4.711, 6.524, 16.395], [9.984, 1.26, 21.716], [4.732, 1.218, 23.67], [2.978, 3.987, 21.913], [6.686, 8.156, 18.393], [3.244, 2.631, 17.795], [4.732, 10.348, 22.198], [3.312, 5.509, 17.764], [1.229, 3.658, 23.731], [0.665, 7.967, 15.958], [4.721, 5.223, 20.057], [6.481, 6.51, 21.721], [2.98, 7.764, 23.302], [4.796, 2.526, 19.857], [2.98, 2.511, 23.298], [4.886, 9.393, 18.315], [9.981, 2.514, 23.299], [4.645, 0.591, 15.51], [4.735, 3.844, 18.398], [1.226, 8.911, 23.725], [1.231, 5.099, 22.205], [10.012, 1.228, 19.564], [4.226, 8.413, 16.633], [2.983, 1.264, 21.71], [5.989, 5.53, 17.832], [2.859, 1.393, 19.572], [4.726, 3.658, 23.726], [6.325, 6.624, 19.554], [10.095, 0.707, 15.712], [9.984, 3.983, 21.912], [8.224, 1.221, 23.668], [1.228, 5.441, 20.122], [1.237, 6.471, 23.674], [1.229, 10.35, 22.197], [8.199, 0.162, 20.127], [2.985, 6.514, 21.718], [2.979, 9.239, 21.916], [9.98, 6.51, 21.721], [8.232, 6.47, 23.676], [5.265, 5.239, 14.867], [6.648, 1.405, 19.518], [6.479, 1.261, 21.712], [4.732, 8.908, 23.724], [6.482, 7.762, 23.303], [8.444, 2.512, 19.214], [6.623, 7.195, 15.598], [9.981, 7.766, 23.3], [2.992, 10.49, 18.027], [4.777, 0.01, 20.052], [6.479, 2.513, 23.296], [8.233, 5.1, 22.203], [4.731, 6.468, 23.68], [1.638, 7.484, 18.596], [10.334, 0.361, 17.695], [0.796, 9.542, 12.525], [6.652, 2.246, 14.593], [1.127, 2.401, 19.504], [4.931, 1.722, 13.236], [6.381, 1.315, 16.237], [1.068, 9.368, 18.399], [4.48, 7.768, 19.541], [3.107, 2.704, 14.729], [7.169, 6.067, 13.136], [8.456, 4.062, 17.443], [3.307, 3.436, 11.996], [2.221, 4.643, 13.886], [2.463, 7.346, 12.596], [6.288, 2.824, 17.668], [8.548, 8.258, 16.862], [8.515, 3.136, 13.74], [0.814, 4.757, 15.619], [8.633, 9.999, 15.482], [2.415, 8.678, 14.543]]}, "structure_after_r2SCAN": {"cell_angstrom": [10.5, 10.5, 29.0], "elements": "O Si O Si O O O O O O Si O Si O O O O Si O Si O O O Si O O Si O O O O Si Si Si O O Si O Si O O O O O O O Si Si Si O Si O Si Si O Si O O O O Si O Si Si O O O O O O Si O O Hf O O O O O O O Hf O O Hf O O Hf Hf Hf Hf O O O O O Hf O O O O O Hf O Hf Hf Hf O Hf O Hf Hf O O O Hf O Hf Hf O O O O Hf O O O O O O Hf O O Hf O O Hf O O Hf Hf O O O O O O La Mg Mg O O O La O La O O La La O O La", "tags": "1000110001011011010110111001100111110001110011100010011110000100000001001121121222111222111222112121122121211221121121122122122221122211211222111111111111111111111", "positions_angstrom": [[1.336, 3.513, 10.051], [8.499, 0.38, 6.492], [6.005, 5.307, 8.085], [9.253, 5.872, 7.027], [7.82, 4.818, 15.228], [6.939, 3.768, 9.969], [2.183, 1.842, 8.273], [8.112, 10.235, 7.936], [0.698, 2.908, 6.353], [6.121, 9.284, 9.694], [9.8, 2.844, 7.2], [10.023, 5.312, 10.07], [1.007, 1.955, 9.385], [5.594, 0.103, 7.466], [0.214, 4.238, 12.441], [7.068, 2.192, 12.028], [1.512, 9.627, 7.942], [5.507, 9.001, 11.214], [10.091, 1.973, 8.536], [9.332, 6.742, 9.866], [4.213, 3.977, 9.532], [7.318, 10.379, 5.48], [7.057, 1.22, 9.566], [3.022, 4.159, 10.581], [9.33, 10.199, 11.365], [7.854, 5.862, 6.195], [1.434, 7.113, 6.178], [4.724, 7.548, 11.108], [2.629, 8.279, 9.922], [1.994, 0.681, 5.913], [9.397, 4.352, 7.566], [10.046, 8.764, 11.76], [0.096, 0.522, 12.04], [10.362, 4.03, 10.936], [7.953, 6.8, 10.702], [4.682, 10.189, 11.867], [5.011, 2.874, 6.278], [5.503, 6.865, 5.977], [4.252, 7.87, 5.985], [9.175, 7.847, 12.77], [1.488, 0.28, 15.312], [0.968, 1.104, 10.751], [9.069, 6.907, 8.291], [4.816, 9.271, 5.269], [10.33, 7.895, 10.428], [2.706, 5.727, 10.678], [6.726, 5.841, 14.664], [2.5, 8.381, 8.334], [2.096, 2.129, 6.669], [8.59, 2.023, 6.47], [3.123, 7.271, 11.128], [5.71, 4.23, 5.696], [5.738, 3.947, 8.961], [7.708, 7.336, 12.223], [6.762, 8.62, 12.198], [7.589, 2.381, 10.552], [9.206, 2.862, 10.774], [1.685, 7.072, 7.798], [0.053, 6.23, 6.06], [9.991, 10.393, 6.186], [1.025, 9.971, 6.412], [2.813, 6.466, 15.314], [6.66, 10.376, 8.648], [6.28, 5.552, 6.484], [3.852, 8.416, 7.452], [5.303, 1.534, 5.396], [3.381, 3.003, 6.243], [5.571, 2.79, 7.822], [1.128, 8.597, 5.583], [10.231, 1.344, 13.35], [5.718, 0.02, 5.843], [2.946, 6.941, 5.492], [9.852, 5.715, 17.592], [3.024, 1.309, 16.024], [6.35, 8.994, 21.777], [6.274, -0.061, 17.735], [9.623, 8.221, 18.844], [6.347, 3.748, 21.778], [8.073, 5.507, 19.724], [8.1, 3.422, 23.589], [8.1, 8.673, 23.59], [4.598, 4.862, 22.072], [9.368, 2.478, 15.902], [1.135, 10.207, 19.928], [9.978, 6.429, 19.451], [9.848, 8.996, 21.773], [1.106, 0.979, 23.536], [8.098, 10.11, 22.063], [1.118, 6.219, 16.573], [2.819, 6.148, 19.48], [4.61, 6.371, 16.336], [9.852, 1.021, 21.582], [4.6, 0.979, 23.536], [2.846, 3.749, 21.779], [6.541, 7.943, 18.396], [3.102, 2.46, 17.676], [4.6, 10.109, 22.064], [3.223, 5.298, 17.619], [1.097, 3.419, 23.597], [0.627, 8.056, 16.001], [4.595, 4.979, 19.935], [6.349, 6.272, 21.587], [2.848, 7.525, 23.168], [4.633, 2.294, 19.749], [2.848, 2.272, 23.164], [4.743, 9.182, 18.247], [9.849, 2.275, 23.164], [4.535, 0.374, 15.248], [4.62, 3.603, 18.287], [1.094, 8.672, 23.591], [1.099, 4.86, 22.071], [9.888, 1.015, 19.452], [4.191, 8.28, 16.495], [2.851, 1.026, 21.576], [5.9, 5.286, 17.723], [2.715, 1.187, 19.435], [4.594, 3.42, 23.592], [6.184, 6.366, 19.464], [9.984, 0.695, 15.631], [9.852, 3.744, 21.778], [8.092, 0.982, 23.534], [1.09, 5.196, 19.994], [1.105, 6.232, 23.54], [1.098, 10.112, 22.063], [8.065, -0.082, 19.969], [2.853, 6.275, 21.584], [2.847, 9.0, 21.782], [9.848, 6.271, 21.587], [8.101, 6.231, 23.542], [5.182, 5.289, 14.696], [6.522, 1.177, 19.38], [6.347, 1.022, 21.578], [4.6, 8.669, 23.59], [6.35, 7.523, 23.168], [8.321, 2.294, 19.126], [6.6, 7.135, 15.626], [9.849, 7.528, 23.166], [2.93, 10.32, 17.862], [4.679, -0.211, 19.933], [6.347, 2.274, 23.162], [8.101, 4.861, 22.069], [4.599, 6.229, 23.546], [1.506, 7.264, 18.506], [10.138, 0.128, 17.57], [0.816, 9.549, 12.484], [6.653, 2.191, 14.58], [0.997, 2.188, 19.375], [4.966, 1.71, 13.172], [6.453, 0.915, 16.001], [0.937, 9.142, 18.192], [4.316, 7.51, 19.374], [3.179, 2.702, 14.668], [7.183, 6.105, 13.106], [8.224, 3.955, 17.422], [3.311, 3.369, 11.905], [2.278, 4.664, 13.787], [2.515, 7.393, 12.594], [6.167, 2.538, 17.626], [8.284, 8.525, 16.994], [8.537, 3.161, 13.73], [0.662, 4.867, 15.277], [8.251, 10.292, 15.502], [2.513, 8.702, 14.582]]}, "run_times": ["melt and quench of 2 cells with the learned potential PET-MAD, 64 runs (163 atoms): 2,056 to 5,463 s each on 4 vCPUs (AMD EPYC, Intel Xeon).", "r²SCAN relaxation, 126 runs (163 atoms): 130 to 1,142 s each on 16 vCPUs (AMD EPYC, Intel Xeon).", "HSE06 single point, 4 runs (163 atoms): 418 to 1,018 s each on 16 vCPUs (AMD EPYC, Intel Xeon)."]}